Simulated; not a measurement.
{"formula": "YZr2B6", "space_group": "P6/mmm", "property": "Bader charges", "method": {"name": "r²SCAN, with Bader's analysis of the density", "program": "our DFT code", "known_error": "In our tests on over 100 crystals, our DFT code's and VASP's mean charges of an element differed by 0.01 e in the median, and by about 0.3 e at most, in perchlorates, where our DFT code's match a calculation with all the electrons."}, "notes": ["A Bader charge is not an oxidation state: in a salt it's usually smaller, and in an alloy it also counts how the atoms share the space.", "Our own script averages the atoms' charges, and gives any maximum of the density on a bond between two like atoms of a non-metal or metalloid to those atoms.", "Electrons between the atoms, as in an electride, count as an atom's unless the density has a maximum there."], "structure": {"cell": {"a": 5.561, "c": 3.645}, "sites": [["Y", "1a", 0, 0, 0], ["Zr", "2c", "1/3", "2/3", 0], ["B", "6k", 0.3379, 0, 0.5]], "relaxed_in": "r²SCAN", "starting_structure": "a calculated one from the Alexandria database"}, "values": {"mean_charges_e": {"Y": 1.59, "Zr": 1.65, "B": -0.81}, "mean_basin_volumes_Å3": {"Y": 12.2, "Zr": 12.5, "B": 10.1}}, "ground_state": {"method": "r²SCAN", "program": "our DFT code", "energy_above_hull_meV_per_atom": 18, "magnetic_order": "none"}, "run_times": {"this_property": ["Our DFT code, r²SCAN single point with Bader charges (9 atoms, 1,134 k-points): 18 s on 4 vCPUs (AMD EPYC)."]}}